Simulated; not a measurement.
{"fragment": "CHCHCCHCHC", "formula": "C6H4", "face": "Ru(10-11)", "about": "Part of a network of reactions for the thermal atomic layer deposition of Ru on itself. The slab was cut from the crystal at rev-vdW-DF2's lattice (a = 2.711, c = 4.276 Å), and is 6.5 Å thick, with its lowest 50% of atoms held. In rev-vdW-DF2 its surface energy is 10% above that of the lowest face that was tried, (0001). In rev-vdW-DF2's tests of this slab with Cl, CO and an adatom, a finer k-mesh than the energies' moved an energy of adsorption by up to 0.02 eV (1.0%), a wider cell (where the site was the same) by 0.008 eV (0.4%), and more held layers by 0.09 eV (4.8%), where the percentages are of those energies' mean size.", "method": "Plane-wave PAW DFT. rev-vdW-DF2 made the structures and vibrations, from starts that learned potentials proposed, and r²SCAN+rVV10, optB88-vdW and RPBE are single points on those structures. optB88-vdW is close kin to rev-vdW-DF2, so their agreement shows little, and RPBE has no dispersion, so it binds large fragments too weakly. A star marks what is adsorbed. Each fragment is alone in its cell on a clean face, where a film that grows is crowded and rough. Energies are electronic, with no zero-point energy unless they say so. The slab is Ru56, with its lowest 28 atoms held, in a cell of 0.93 nm² by 22.5 Å, with a dipole correction. Its k-mesh is 2×2 shifted for structures and 3×3 for energies, which are extrapolated from a Gaussian smearing of 0.2 eV. Each energy had a search for lower electronic states. rev-vdW-DF2's also tested for a magnet, and the other methods have spin only where it found one. Free molecules and solids were relaxed in rev-vdW-DF2 too, in cells and meshes of their own, and each method has one cutoff for them and the slab. Atoms count as bonded within 1.22 times the sum of their covalent radii plus 0.1 Å, and hollows of different stacking aren't told apart. Wavenumbers are with the slab held still, so by the reduced mass the stretch of a bond to one of its atoms is too low, by up to about half where that atom is much the lighter.", "search": "The learned potential PET-MAD relaxed 112 starts, which were made by docking it at random sites. It then tried 96 changes to the lowest. Another learned potential relaxed 144 more starts. DFT relaxed 5 of the proposed structures.", "known_errors": ["Against 9 binding energies of H, O and small molecules on Ru, Rh and Ir, derived from measurements, the mean absolute error was 0.33 eV (29% of the mean size) in rev-vdW-DF2, 0.49 (43%) in r²SCAN+rVV10, 0.33 (29%) in optB88-vdW and 0.29 (25%) in RPBE. In rev-vdW-DF2, all of them were too strong. RPBE's error is mostly that of NH₃ and two alkanes, which it binds too weakly or not at all. In rev-vdW-DF2, 7 differences between them of over 0.2 eV (0.61 on average) were 25% off, and 100% had the right sign. So rev-vdW-DF2 missed our pass mark (0.2 eV and 25%, with differences under 50% off and 85% right in sign). Trends between faces are barely tested. No measured case had a halogen, a precursor or a large ligand, or was on Mo or a compound.", "A random 75 early fragments were searched again, about three times as hard and from another seed. In rev-vdW-DF2 that found a state over 0.1 eV lower (3% of a mean formation energy) in 6 of them, by at most 0.8 eV. The larger ones among them had had about 50 to 65 starts on PET-MAD, where later ones have 112."], "first_starts_that_became_something_else_on_PET-MAD": {"CHCCCHCHC* + H*": 2, "CHCHCCHCC* + H*": 2, "cyclo[CCH(CHC)CHCH]*": 2, "cyclo[C(CHCHC)CHCH]*": 2, "others": 5}, "formation_energy_eV": {"reaction": "6 CH4(g) → CHCHCCHCHC* + 10 H2(g)", "rev-vdW-DF2": 4.17, "r²SCAN+rVV10": 4.72, "optB88-vdW": 4.48, "RPBE": 6.48, "range": "2.31 eV, 47% of their mean size (0.55 eV without RPBE)", "signs": "agree"}, "in_rev-vdW-DF2": {"bonded": "C to 4 Ru; C to 1 Ru (×3); C to 3 Ru (×2)", "bonds_to_the_slab_Å": {"C1–Ru(s)": [2.1, 2.14, 2.19, 2.2], "C2–Ru(s)": [2.22], "C4–Ru(s)": [2.28], "C6–Ru(s)": [2.03, 2.33, 2.43], "C7–Ru(s)": [2.21], "C9–Ru(s)": [2.06, 2.2, 2.35]}, "own_bonds_Å": {"C1–C2": 1.45, "C2–C4": 1.47, "C4–C6": 1.45, "C6–C7": 1.43, "C7–C9": 1.44}, "bader_charge_e": -1.31, "bader_charges_e": {"C1": -0.56, "C2": -0.08, "C4": -0.11, "C6": -0.27, "C7": -0.08, "C9": -0.38}, "work_function_eV": {"clean": 5.2, "with_it": 4.49}, "d_band_centre_of_the_bonded_atoms_when_clean_eV": -1.38, "largest_move_of_a_slab_atom_Å": 0.12, "wavenumbers_cm-1": "182 227 252 301 328 378 403 443 478 489 509 538 684 690 760 833 861 945 991 1076 1110 1156 1165 1275 1301 1371 2755 2987 2990 3034", "poses_and_their_eV_above_it_on_the_structures_mesh": [["C to 4 Ru; C to 1 Ru (×3); C to 3 Ru (×2)", 0.0], ["C to 4 Ru; C to 1 Ru (×3); C to 2 Ru; C to 3 Ru", 0.18], ["C to 4 Ru; C to 1 Ru (×3); C to 2 Ru; C to 3 Ru", 0.24], ["C to 4 Ru; C to 1 Ru (×3); C to 2 Ru (×2)", 0.27], ["C to 3 Ru (×2); C to 1 Ru (×3); C to 2 Ru", 0.38]], "structure_Å": "C1 0.00 0.00 0.87; C2 0.97 0.55 1.81; H3 0.72 1.36 2.50; C4 2.20 -0.22 2.03; H5 2.82 0.03 2.91; C6 2.15 -1.56 1.50; C7 2.63 -2.78 2.07; H8 3.22 -2.74 3.00; C9 2.33 -4.03 1.45; H10 2.64 -4.93 2.05; Ru(s) 1.18 1.32 -0.26; Ru(s) 1.17 -1.45 -0.28; Ru(s) -1.46 -1.42 0.05; Ru(s) -1.48 1.30 0.03; Ru(s) 3.43 -0.03 0.11; Ru(s) 3.48 -2.80 0.04; Ru(s) 1.20 -4.15 -0.26; Ru(s) 3.41 -5.55 0.02"}, "run_times": ["a search for a fragment's poses with the learned potential PET-MAD (66 atoms): 959 s on 16 vCPUs (Intel Xeon).", "relaxations with a learned potential, and not DFT (66 atoms): 17 s on one shared H100.", "rev-vdW-DF2 relaxation of a slab, 6 runs (56 to 66 atoms): 27 to 117 s each on 16 vCPUs (AMD EPYC, Intel Xeon).", "rev-vdW-DF2 single point on a slab, with a search for lower electronic states, 3 runs (56 to 66 atoms): 19 to 460 s each on 16 vCPUs (AMD EPYC).", "r²SCAN+rVV10 single point on a slab, with a search for lower electronic states, 2 runs (56 to 66 atoms): 134 to 177 s each on 16 vCPUs (AMD EPYC, Intel Xeon).", "optB88-vdW single point on a slab, with a search for lower electronic states, 2 runs (56 to 66 atoms): 45 to 84 s each on 16 vCPUs (AMD EPYC, Intel Xeon).", "RPBE single point on a slab, with a search for lower electronic states, 2 runs (56 to 66 atoms): 30 to 65 s each on 16 vCPUs (AMD EPYC, Intel Xeon).", "rev-vdW-DF2 force constants of an adsorbate by finite differences in the DFT code, 2 runs (66 atoms): 349 to 1,165 s each on 16 vCPUs (AMD EPYC, Intel Xeon)."]}